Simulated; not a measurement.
{"series": "H₂ through sheets with one chalcogen vacancy in the upper face", "what_changes": "the sheet", "about": "These values are gathered from the members' own records, and the series may have further members that aren't given here. A pair of members is compared in the methods that have both. The methods disagree on it if two put it in opposite orders, each by more than any stated margin, and it's otherwise too close to tell if one is within that margin. Signs are counted likewise. A percentage is null where the mean size is within the margin. Agreement between methods doesn't show that they're right.", "quantities": [{"quantity": "the lowest unbonded minimum that was found at the opening before any hump of the way through, from above, over the free gas and the empty sheet (negative where it binds), in eV", "methods_and_checks": ["Plane-wave PAW DFT in VASP 6.6.1, on a neutral, free-standing sheet. r²SCAN+rVV10 (in TaS₂ and NbS₂, rev-vdW-DF2) relaxed the minima and paths, which the learned potential PET-MAD-S 1.6 proposed, and the other functionals are single points at its structures. Energies are static, with no zero-point terms. This kind missed four of its five marks against measurements, in r²SCAN+rVV10, one of them only for want of two rates. The barriers out of bilayer silica's cage for Ar, Kr and Xe are 1% under, 11% over and 22% over those that we infer from release temperatures on Ru (Zhong et al., Adv. Funct. Mater. 29, 1806583), so their rise from Ar to Xe is 57% too steep. Ten wells on graphene are 19% deeper in all than values scaled from graphite's, and neon's twice as deep. Three wells' heights are within 4%. Of twelve measured limits on rates through perfect sheets, ten are met, and for two we have no rate. We found no measured barrier for a known vacancy, boundary or hole, so those are unchecked. The search can miss a lower path or minimum. Eight random cases were searched again, harder and from another seed: seven gave the same within 2 meV, and one a top 16% higher. In cells 1.8 times as large, three cases on graphene and h-BN had tops and wells within 7%. The other functionals are at the main one's lattice constant, so part of their spread is strain. In graphene and h-BN, RPBE gains about 0.8 eV for each Å by which the sheet's bonds lengthen in all, which can be most of a low barrier, and rev-vdW-DF2 a third of that. On the chalcogenides that turns the relaxations' noise into up to 0.01 eV, or all of helium's well. "], "members": [{"member": "monolayer 1H-MoSe₂", "r²SCAN+rVV10": -0.072, "HSE06+D3(BJ)": -0.119, "rev-vdW-DF2": -0.076, "RPBE+D3(0)": -0.097}, {"member": "monolayer 1H-MoS₂", "r²SCAN+rVV10": -0.066, "HSE06+D3(BJ)": -0.109, "rev-vdW-DF2": -0.07, "RPBE+D3(0)": -0.086}, {"member": "monolayer 1H-MoTe₂", "r²SCAN+rVV10": -0.078, "HSE06+D3(BJ)": -0.12, "rev-vdW-DF2": -0.086, "RPBE+D3(0)": -0.107}, {"member": "monolayer 1H-WSe₂", "r²SCAN+rVV10": -0.076, "HSE06+D3(BJ)": -0.116, "rev-vdW-DF2": -0.087, "RPBE+D3(0)": -0.119}, {"member": "monolayer 1H-WS₂", "r²SCAN+rVV10": -0.069, "HSE06+D3(BJ)": -0.104, "rev-vdW-DF2": -0.081, "RPBE+D3(0)": -0.106}], "agreement": {"margin": 0.02, "all methods": {"on_each_member's_sign": {"agree": 5, "disagree": 0}, "on_each_pair's_order": {"agree": 0, "disagree": 0, "too_close_to_tell": 10}}, "HSE06+D3(BJ) against r²SCAN+rVV10": {"on_each_member's_sign": {"agree": 5, "disagree": 0}, "on_each_pair's_order": {"agree": 0, "disagree": 0, "too_close_to_tell": 10}, "mean_difference": -0.0414, "mean_absolute_difference_as_percent_of_the_mean_size": 57.3, "mean_absolute_difference_in_changes_between_members_as_percent_of_their_mean_size": null}, "rev-vdW-DF2 against r²SCAN+rVV10": {"on_each_member's_sign": {"agree": 5, "disagree": 0}, "on_each_pair's_order": {"agree": 0, "disagree": 0, "too_close_to_tell": 10}, "mean_difference": -0.0078, "mean_absolute_difference_as_percent_of_the_mean_size": 10.8, "mean_absolute_difference_in_changes_between_members_as_percent_of_their_mean_size": null}, "RPBE+D3(0) against r²SCAN+rVV10": {"on_each_member's_sign": {"agree": 5, "disagree": 0}, "on_each_pair's_order": {"agree": 0, "disagree": 0, "too_close_to_tell": 10}, "mean_difference": -0.0308, "mean_absolute_difference_as_percent_of_the_mean_size": 42.7, "mean_absolute_difference_in_changes_between_members_as_percent_of_their_mean_size": null}}}]}